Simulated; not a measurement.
{"material": "amorphous SiO₂/largely crystalline HfO₂ with an oxide layer of 75% W and 25% Rb", "family": "dipole layers between amorphous silica and largely crystalline hafnia", "design": {"dopant": "W", "codopant": "Rb", "share": 25}, "added_cations_1e14_per_cm2": {"Rb": 1.81, "W": 5.44}, "method": "Learned potentials made this structure. NEP89 quenched the two films, and PET-MAD relaxed them, and then, with every mass set to 25 u, melted the middle of the stack at 5000 K, held it at 3200 K for 4.5 ps, cooled it to 1400 K in 9 ps and then to 100 K, and relaxed it. r²SCAN at 500 eV (PAW, Γ point, dipole correction) then relaxed it for up to 12 steps, towards 0.12 eV/Å. Atoms tagged 0 stayed where the potentials put them, and those tagged 2 moved as one body. The undoped stacks' and crystalline oxides' values were calculated beforehand in the DFT code, with the same PAW files. A threshold shift is the vacuum step of a blank, which is the same stack with a layer of HfO₂, less this stack's.", "check_against_measurements": "This method missed its check: for six elements, differences between mean shifts were 0.32 V off, where 0.25 was allowed and predicting no change gives 0.44. That supports a large change's direction, and not its size. The other quantities are unchecked. No measured shift was compared for Rb. No measured shift was compared for W.", "limits": "There is no silicon channel, gate metal or fixed charge, and the layer was put at the interface by hand. The potentials have no explicit long-range electrostatics. PET-MAD's energies favour large dipoles more than r²SCAN's do, so it probably exaggerates differences between layers. The slab's free faces can set its gap. The melt's height is fixed by an assumed volume for each oxide, which the added thickness mostly repeats.", "note": "This is one small glass. Its step scatters from glass to glass by 0.6 to 1.2 V, depending on the layer, so only the mean of many is a prediction. A state's shares are as the DFT code divides it among the atoms, and another division would give other shares.", "zero_of_the_shifts": "The blank only adds HfO₂ to HfO₂, which should shift nothing, yet its vacuum step lies 0.26 ± 0.05 V from that of the stack with no layer, for an unknown cause. So the zero of these shifts is unsure by about that much, and those from the blank were mostly more negative than the measured ones.", "threshold_shift_of_all_cells_V": {"mean": -0.943, "standard_error": 0.091, "cells": 125, "mean_from_the_stack_with_no_layer": -0.665}, "r2SCAN": {"vacuum_step_hafnia_less_silica_eV": 0.52, "slab_gap_eV": 3.175, "highest_filled_state_shares": {"Si": 0.0, "O": 0.94, "Hf": 0.05, "W": 0.01, "Rb": 0.0}, "lowest_empty_state_shares": {"Si": 0.02, "O": 0.35, "Hf": 0.04, "W": 0.59, "Rb": 0.0}, "threshold_shift_V": -2.825, "largest_force_left_eV_per_angstrom": 0.119, "dopants": {"Rb": {"effective_coordination_number": 5.14, "oxygen_bond_angstrom": 2.993, "share_of_its_oxygens_on_Si": 0.69, "share_of_its_oxygens_on_Hf": 0.15}, "W": {"effective_coordination_number": 4.39, "oxygen_bond_angstrom": 1.832, "share_of_its_oxygens_on_Si": 0.28, "share_of_its_oxygens_on_Hf": 0.48}}, "Si_O_Si_bridges": 43, "oxygens_on_one_Si": 10, "O_O_bonds": 0}, "structure_from_the_learned_potentials": {"cell_angstrom": [10.5, 10.5, 30.0], "elements": "Si O Si Si Si O O Si O O Si O O O O O Si O Si O O O O Si O Si Si O O O O Si O O O Si Si Si O O O Si Si Si Si O Si O O O O O O Si O O Si O O O O O O O O O Si O O Si O O Hf Hf O O O O Hf O Hf O O O O O O O Hf O O O O Hf Hf O O O Hf Hf O O Hf Hf O O O Hf O O O O O O O Hf Hf O Hf O O O O O O O O Hf O Hf O Hf Hf O O Hf O Hf O Hf O Hf Hf O O O W O O W O Rb O W O W O O O O O O O O O Rb W O O W O", "tags": "000101000001100001110101011000110100001110110110101011000011010011101011212221211122111211212222122122212211221122212211112211121211211221221111111111111111111111111111111", "positions_angstrom": [[4.517, 4.554, 6.003], [3.075, 4.313, 6.697], [4.161, 9.939, 6.021], [6.969, 7.852, 11.89], [8.043, 7.101, 6.086], [4.29, 0.291, 9.987], [4.951, 3.144, 5.347], [3.866, 0.668, 8.501], [1.1, 3.578, 8.364], [8.564, 9.489, 8.452], [5.426, 1.963, 6.364], [7.835, 0.553, 10.611], [8.478, 2.631, 12.293], [9.339, 2.092, 8.092], [1.422, 2.11, 6.256], [8.844, 5.83, 5.49], [1.598, 0.598, 6.837], [6.443, 1.128, 12.933], [1.526, 1.327, 12.604], [8.019, 8.362, 10.774], [9.036, 8.365, 6.148], [3.819, 6.23, 11.335], [6.899, 2.22, 6.93], [0.198, 6.425, 12.836], [2.257, 0.732, 8.315], [5.324, 6.562, 10.899], [8.622, 9.708, 10.091], [7.51, 6.721, 7.584], [4.508, 1.939, 7.718], [8.569, 0.456, 6.195], [2.818, 8.702, 11.182], [10.105, 9.578, 12.434], [5.689, 4.797, 7.11], [2.69, 5.248, 16.275], [2.621, 10.382, 5.801], [6.006, 6.187, 7.883], [9.541, 4.578, 6.205], [8.461, 1.982, 6.71], [5.517, 8.183, 11.154], [5.572, 6.021, 9.402], [0.814, 10.43, 13.107], [9.264, 9.726, 6.985], [2.781, 7.288, 12.054], [7.634, 0.593, 16.453], [1.624, 3.633, 6.81], [0.551, 2.617, 12.394], [7.859, 1.093, 12.196], [5.227, 0.574, 5.549], [6.66, 6.205, 11.79], [0.638, 4.596, 5.946], [10.125, 9.719, 10.763], [5.017, 7.252, 7.162], [1.216, 0.659, 18.945], [3.385, 10.252, 11.237], [9.304, 4.631, 7.839], [4.519, 5.859, 5.012], [5.155, 7.275, 5.535], [0.322, 10.137, 7.029], [10.061, 7.982, 12.835], [2.156, 0.828, 11.184], [6.736, 7.377, 5.151], [3.008, 7.417, 13.631], [4.384, 8.617, 5.114], [4.37, 9.854, 7.66], [1.342, 6.601, 11.655], [9.808, 3.629, 10.276], [9.796, 3.517, 11.9], [8.979, 3.137, 5.688], [7.639, 8.096, 17.247], [10.008, 3.449, 8.724], [4.976, 3.194, 13.586], [9.782, 5.08, 12.434], [3.689, 2.934, 23.467], [1.988, 6.678, 20.738], [8.933, 1.523, 22.982], [3.692, 1.561, 24.942], [1.942, 4.052, 23.165], [3.548, 5.552, 20.964], [0.191, 2.937, 23.463], [7.026, 4.386, 17.827], [7.209, 8.992, 19.196], [8.634, 4.871, 20.022], [5.438, 1.523, 22.981], [3.687, 6.821, 24.913], [4.434, 5.169, 18.558], [0.34, 5.499, 20.807], [1.546, 0.699, 16.041], [1.944, 9.308, 23.153], [5.238, 6.544, 20.822], [0.321, 2.709, 17.562], [7.19, 4.382, 24.986], [8.759, 2.599, 19.22], [3.686, 4.379, 24.988], [0.193, 8.192, 23.434], [5.438, 5.53, 24.551], [8.938, 4.049, 23.171], [5.844, 10.11, 20.267], [3.696, 9.618, 24.972], [8.943, 0.267, 24.559], [0.197, 9.412, 19.752], [5.438, 4.049, 23.176], [0.192, 4.382, 24.98], [7.193, 8.188, 23.438], [5.25, 1.415, 20.912], [0.189, 6.821, 24.905], [5.435, 6.776, 22.959], [3.671, 2.89, 17.217], [9.087, 6.619, 20.904], [5.447, 9.306, 23.156], [1.942, 6.781, 22.955], [6.242, 4.808, 20.518], [8.829, 7.077, 15.314], [7.187, 1.564, 24.943], [0.194, 9.619, 24.972], [0.192, 1.563, 24.933], [9.085, 1.449, 20.912], [3.694, 8.189, 23.435], [7.187, 6.822, 24.914], [5.066, 1.467, 17.284], [2.004, 8.361, 19.456], [1.728, 5.63, 18.743], [8.679, 10.187, 20.055], [8.934, 6.778, 22.956], [7.196, 9.618, 24.977], [7.183, 2.353, 21.312], [3.703, 2.664, 21.396], [0.36, 0.313, 21.202], [1.941, 5.53, 24.544], [7.241, 7.651, 21.16], [7.187, 2.935, 23.468], [0.137, 2.822, 21.186], [0.002, 4.218, 19.136], [8.94, 5.529, 24.546], [3.769, 8.047, 21.332], [9.821, 5.504, 17.759], [5.445, 0.267, 24.56], [1.946, 1.525, 22.98], [9.649, 7.362, 17.234], [8.942, 9.306, 23.154], [1.945, 0.267, 24.558], [4.159, 10.408, 17.965], [1.93, 1.726, 20.74], [3.905, 9.236, 19.515], [5.747, 2.357, 19.126], [6.785, 1.938, 16.244], [9.17, 7.791, 19.253], [2.34, 6.86, 15.432], [2.083, 3.298, 19.327], [5.951, 6.956, 15.382], [7.165, 3.716, 19.386], [0.9, 6.082, 14.21], [7.291, 4.33, 14.861], [7.238, 8.256, 13.392], [3.005, 4.431, 18.012], [7.005, 0.076, 17.872], [0.36, 0.914, 17.228], [9.208, 0.894, 16.287], [3.426, 0.322, 20.66], [0.961, 7.551, 16.34], [3.522, 7.872, 16.144], [8.808, 10.461, 12.901], [5.406, 7.81, 19.211], [4.635, 0.925, 15.302], [4.237, 10.435, 12.562], [2.753, 1.805, 13.523], [1.748, 7.226, 8.853], [7.277, 8.03, 15.318], [0.17, 7.989, 21.335], [7.192, 9.912, 15.397], [4.651, 1.497, 13.646], [10.271, 9.525, 17.72]]}, "structure_after_r2SCAN": {"cell_angstrom": [10.5, 10.5, 30.0], "elements": "Si O Si Si Si O O Si O O Si O O O O O Si O Si O O O O Si O Si Si O O O O Si O O O Si Si Si O O O Si Si Si Si O Si O O O O O O Si O O Si O O O O O O O O O Si O O Si O O Hf Hf O O O O Hf O Hf O O O O O O O Hf O O O O Hf Hf O O O Hf Hf O O Hf Hf O O O Hf O O O O O O O Hf Hf O Hf O O O O O O O O Hf O Hf O Hf Hf O O Hf O Hf O Hf O Hf Hf O O O W O O W O Rb O W O W O O O O O O O O O Rb W O O W O", "tags": "000101000001100001110101011000110100001110110110101011000011010011101011212221211122111211212222122122212211221122212211112211121211211221221111111111111111111111111111111", "positions_angstrom": [[4.517, 4.554, 6.003], [3.075, 4.313, 6.697], [4.161, 9.939, 6.021], [6.892, 7.976, 11.907], [8.043, 7.101, 6.086], [4.279, 0.339, 9.994], [4.951, 3.144, 5.347], [3.866, 0.668, 8.501], [1.1, 3.578, 8.364], [8.564, 9.489, 8.452], [5.426, 1.963, 6.364], [7.813, 0.64, 10.555], [8.418, 2.712, 12.252], [9.339, 2.092, 8.092], [1.422, 2.11, 6.256], [8.844, 5.83, 5.49], [1.598, 0.598, 6.837], [6.379, 1.17, 12.829], [1.502, 1.38, 12.574], [7.962, 8.434, 10.766], [9.036, 8.365, 6.148], [3.8, 6.279, 11.284], [6.899, 2.22, 6.93], [0.18, 6.491, 12.824], [2.257, 0.732, 8.315], [5.308, 6.63, 10.88], [8.57, 9.773, 10.09], [7.51, 6.721, 7.584], [4.508, 1.939, 7.718], [8.569, 0.456, 6.195], [2.757, 8.76, 11.079], [10.078, 9.647, 12.41], [5.689, 4.797, 7.11], [2.709, 5.557, 16.176], [2.621, 10.382, 5.801], [6.006, 6.187, 7.883], [9.541, 4.578, 6.205], [8.461, 1.982, 6.71], [5.47, 8.259, 11.093], [5.634, 6.033, 9.416], [0.802, 10.473, 13.08], [9.264, 9.726, 6.985], [2.752, 7.352, 11.955], [7.629, 0.949, 16.369], [1.624, 3.633, 6.81], [0.492, 2.639, 12.362], [7.813, 1.174, 12.152], [5.227, 0.574, 5.549], [6.608, 6.321, 11.84], [0.638, 4.596, 5.946], [10.089, 9.773, 10.726], [5.017, 7.252, 7.162], [1.184, 1.117, 18.878], [3.349, 10.296, 11.229], [9.304, 4.631, 7.839], [4.519, 5.859, 5.012], [5.155, 7.275, 5.535], [0.322, 10.137, 7.029], [10.02, 8.043, 12.748], [2.116, 0.873, 11.148], [6.736, 7.377, 5.151], [2.99, 7.566, 13.515], [4.384, 8.617, 5.114], [4.37, 9.854, 7.66], [1.308, 6.644, 11.614], [9.786, 3.669, 10.263], [9.76, 3.57, 11.891], [8.979, 3.137, 5.688], [7.659, 8.478, 17.228], [10.008, 3.449, 8.724], [4.973, 3.283, 13.5], [9.774, 5.132, 12.416], [3.736, 3.395, 23.428], [2.044, 7.127, 20.694], [8.979, 1.984, 22.943], [3.738, 2.023, 24.902], [1.989, 4.513, 23.126], [3.615, 6.018, 20.877], [0.237, 3.399, 23.423], [7.117, 4.765, 17.765], [7.242, 9.424, 19.18], [8.674, 5.29, 20.012], [5.484, 1.985, 22.942], [3.734, 7.283, 24.873], [4.484, 5.493, 18.413], [0.394, 5.959, 20.732], [1.537, 1.138, 15.969], [1.991, 9.77, 23.114], [5.3, 7.013, 20.806], [0.34, 3.171, 17.45], [7.236, 4.844, 24.947], [8.818, 3.028, 19.174], [3.733, 4.841, 24.948], [0.239, 8.653, 23.394], [5.484, 5.991, 24.512], [8.985, 4.51, 23.131], [5.87, 10.558, 20.224], [3.742, 10.079, 24.932], [8.989, 0.729, 24.52], [0.219, 9.855, 19.704], [5.484, 4.511, 23.136], [0.238, 4.843, 24.941], [7.239, 8.65, 23.398], [5.282, 1.869, 20.875], [0.236, 7.283, 24.866], [5.482, 7.238, 22.92], [3.653, 3.198, 17.199], [9.138, 7.062, 20.864], [5.494, 9.768, 23.117], [1.988, 7.243, 22.916], [6.261, 5.275, 20.408], [8.852, 7.463, 15.28], [7.234, 2.025, 24.904], [0.24, 10.081, 24.932], [0.238, 2.024, 24.893], [9.134, 1.894, 20.88], [3.74, 8.651, 23.396], [7.234, 7.283, 24.875], [5.085, 1.821, 17.25], [2.03, 8.8, 19.407], [1.829, 6.038, 18.679], [8.71, 10.643, 20.008], [8.98, 7.24, 22.917], [7.243, 10.08, 24.938], [7.222, 2.828, 21.251], [3.745, 3.118, 21.347], [0.398, 0.758, 21.158], [1.988, 5.991, 24.505], [7.294, 8.109, 21.118], [7.234, 3.397, 23.429], [0.169, 3.273, 21.162], [0.034, 4.65, 19.108], [8.986, 5.991, 24.507], [3.809, 8.506, 21.29], [9.899, 5.99, 17.762], [5.491, 0.729, 24.521], [1.992, 1.987, 22.941], [9.711, 7.824, 17.182], [8.989, 9.768, 23.115], [1.992, 0.729, 24.518], [4.188, 10.743, 17.869], [1.965, 2.178, 20.703], [3.935, 9.668, 19.473], [5.804, 2.76, 19.065], [6.746, 2.267, 16.11], [9.209, 8.237, 19.218], [2.348, 7.16, 15.34], [2.06, 3.702, 19.285], [5.982, 7.224, 15.439], [7.21, 4.136, 19.347], [0.881, 6.216, 14.198], [7.244, 4.649, 14.831], [7.152, 8.476, 13.368], [3.021, 4.794, 17.934], [7.019, 0.468, 17.805], [0.364, 1.375, 17.164], [9.196, 1.296, 16.234], [3.461, 0.798, 20.552], [0.973, 7.949, 16.162], [3.562, 8.161, 15.993], [8.798, 10.564, 12.838], [5.449, 8.244, 19.174], [4.619, 1.119, 15.285], [4.16, 10.472, 12.576], [2.729, 1.918, 13.45], [0.862, 7.592, 9.083], [7.273, 8.345, 15.342], [0.205, 8.439, 21.294], [7.21, 10.236, 15.334], [4.617, 1.599, 13.606], [10.303, 9.929, 17.657]]}, "run_times": ["melt and quench of 2 cells with the learned potential PET-MAD, 64 runs (171 atoms): 2,789 to 5,677 s each on 4 vCPUs (AMD EPYC, Intel Xeon).", "r²SCAN relaxation, 128 runs (171 atoms): 146 to 1,477 s each on 16 vCPUs (AMD EPYC, Intel Xeon).", "HSE06 single point, 4 runs (171 atoms): 483 to 1,180 s each on 16 vCPUs (AMD EPYC, Intel Xeon)."]}